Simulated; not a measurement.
{"formula": "ZrFe2", "space_group": "Fd-3m", "property": "the elastic constants, and the bulk, shear and Young's moduli, in a hybrid", "method": {"name": "small strains in a hybrid, starting from the crystal as relaxed in r²SCAN0", "program": "dft", "run_in": "r²SCAN0", "in_general": "The crystal is strained slightly along each independent direction, in the hybrid that relaxed it and its own magnetic order. Each cell's atoms are relaxed on a coarse k-mesh, and r²SCAN's change of stress on a fine one corrects for that, except in a magnetic or correlated insulator, or where a strain nearly closes r²SCAN's gap. The moduli are Hill's means at 0 K. The DFT code relaxes the crystal and each strained cell's atoms, and gives the stresses. Our own scripts combine them and fit the constants.", "caveats": ["Those differ slightly, which adds to the error of any difference between the runs, and can by itself fail a check."]}, "caution": "Some of these results are doubtful; see the notes after them.", "structure": {"origin_choice": 2, "cell": {"a": 7.258}, "sites": [["Zr", "8a", 0.125, 0.125, 0.125], ["Fe", "16d", 0.5, 0.5, 0.5]], "relaxed_in": "r²SCAN0", "starting_structure": "a measured one from the Crystallography Open Database"}, "values": {"bulk_modulus_in_GPa": null, "shear_modulus_in_GPa": null, "Young's_modulus_in_GPa": null}, "notes_on_the_results": {"notes": ["There are no reliable elastic constants in r²SCAN0. A strained cell lies 14.5 meV per atom higher than it would if its stress were linear in the strain, so the stresses give no reliable elastic constants. That can happen where a strain lets an open shell's orbitals or spins settle into another state, or where the crystal is near an instability.", "A linear fit to the stresses all the same gives, in GPa, C₁₁ = 67.4, C₁₂ = 0.6, C₄₄ = 76.9 (atoms relaxed under strains of about 2%). Hill's mean of those gives a bulk modulus of 22.9 GPa and a shear modulus of 55.0 GPa. These numbers may be far off, and don't count as results."]}, "run_times": {"this_calculation": ["r²SCAN relaxation in a fixed cell for the elastic constants, 3 runs (6 atoms, 13×13×13 k-mesh, spin-polarised): from 13 s (1 step) to 1.7 min (3 steps) on 16 vCPUs, summing to 3.0 min.", "r²SCAN0 relaxation in a fixed cell for the elastic constants, 3 runs (6 atoms, 5×5×5 k-mesh, spin-polarised): from 47 s (1 step) to 3.5 min (3 steps) on 16 vCPUs, summing to 7.8 min.", "r²SCAN single point for the elastic constants, 5 runs (6 atoms, spin-polarised): from 10 s (5×5×5 k-mesh) to 19 s (6×6×6 k-mesh) on 4 vCPUs (AMD EPYC), summing to 74 s.", "r²SCAN single point for the elastic constants (6 atoms, 13×13×13 k-mesh, spin-polarised): 45 s on 4 vCPUs (AMD EPYC).", "r²SCAN single point for the elastic constants, 2 runs (6 atoms, 13×13×13 k-mesh, spin-polarised): 25 to 50 s each on 16 vCPUs (AMD EPYC).", "r²SCAN0 single point for the elastic constants, 2 runs (6 atoms, 6×6×6 k-mesh, spin-polarised): 2.8 to 3.2 min each on 16 vCPUs (AMD EPYC).", "Together these used 5.0 vCPU-hours."]}}